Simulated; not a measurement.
{"formula": "Sr4AlNbO8", "space_group": "P2_1/c", "property": "point defect", "of": {"defect": "Ni on Nb's site"}, "method": {"name": "r²SCAN supercell at one k-point, searched from several starting structures in PBEsol, relaxed in VASP, given its energies by single points in our DFT code, corrected for its size, and set against HSE06's band edges", "program": "VASP 6.6.1 for the supercells' structures, with our DFT code for their energies, our DFT code for the band edges and the permittivity, and pydefect 0.10.1 for the correction", "known_error": "Twenty-nine levels of Ti to Cu, nearly all in tetrahedral semiconductors, were 0.2 eV from measured ones on average, but both in gaps of over 3.5 eV were 0.8 too high, and localised holes were up to 0.8 eV too deep; formation energies were 0.5 eV off for Schottky and Frenkel pairs, nearly all in halides, and a like calculation of neutral oxygen vacancies was 0.8 eV off. All those tests but the oxygen vacancies' had VASP's energies for the supercells, and not our DFT code's. The cells weren't relaxed again in our DFT code, which would usually change the energies only slightly. A capture's relaxation and emission peak are more sensitive to that."}, "notes": ["Charges from +1 to −3 were calculated, in a supercell of 112 atoms whose images lie 9.2 Å apart. There, at one mean-value k-point, away from Γ, VASP relaxed 25 defect structures with PBEsol, and then, with r²SCAN, the best at each charge that the defect held. A relaxation stops, often at its first step in the second functional, once it is predicted to gain under 4 meV more in the first or 8 meV in the second, and that gain is counted. One that runs out of steps may have up to 50 meV left. The size correction (after Kumagai and Oba) uses a static permittivity of 16 to 43 by axis.", "The remaining notes are on the crystal's structure and ground state.", "In a wide-gap oxide of Ti, V, Nb, Ta, Mo or W, the gap in r²SCAN is typically 0 to 15% below the measured edge of absorption, by our tests."], "caution": "Some of these results are doubtful; see the notes after them.", "values": {"host_band_gap_eV": 4.61, "stable_charges": [1, 0, -1, -2, -3], "transition_levels": [{"charges": "+1/0", "above_valence_band_eV": 0.97, "below_conduction_band_eV": 3.63}, {"charges": "0/-1", "above_valence_band_eV": 1.02, "below_conduction_band_eV": 3.58, "kind": "hole localised at the defect"}, {"charges": "-1/-2", "above_valence_band_eV": 2.62, "below_conduction_band_eV": 1.98}, {"charges": "-2/-3", "above_valence_band_eV": 2.87, "below_conduction_band_eV": 1.74}], "formation_energy_with_fermi_level_at_valence_band_top_eV": {"+1": 0.32, "0": 1.29, "-1": 2.32, "-2": 4.94, "-3": 7.81}, "formation_energy_with_fermi_level_in_mid_gap_eV": 0.01, "growth_for_these_energies": {"favours_the_defect": "most", "chemical_potentials_from_elements_at_0_K_eV": {"Ni": -1.62, "Nb": -9.56}, "in_equilibrium_with": ["O₂ gas at 1000 K and 1 bar", "solid SrO from the Materials Project", "solid Sr₂AlNbO₆ from the Materials Project", "solid Sr₁₀Al₆O₁₉ from the Materials Project", "solid Sr₉Ni₇O₂₁ from the Materials Project"]}, "unpaired_electrons": {"+1": 0, "0": 1, "-1": 0, "-2": 1, "-3": 2}, "capture_of_a_carrier": {"charge_before": -2, "captures": "hole", "zero_phonon_line_eV": 2.62, "relaxation_energy_eV": 1.07, "mean_phonon_energy_meV": 57, "huang_rhys_factor": 18.9, "classical_barrier_to_nonradiative_capture_eV": 0.56, "emission_peak_if_radiative_eV": 1.55, "emission_width_at_300_K_eV": 0.65}}, "structure": {"cell": {"a": 7.175, "b": 5.821, "c": 19.715, "beta": 97.55}, "sites": [["Sr", "4e", 0.0019, 0.2499, 0.3651], ["Sr", "4e", 0.2115, 0.2205, 0.5463], ["Sr", "4e", 0.3611, 0.7162, 0.7906], ["Sr", "4e", 0.4738, 0.7516, 0.0966], ["Al", "4e", 0.2321, 0.7163, 0.4428], ["Nb", "4e", 0.1609, 0.2406, 0.7111], ["O", "4e", 0.0026, 0.5108, 0.7442], ["O", "4e", 0.049, 0.7099, 0.8747], ["O", "4e", 0.1604, 0.699, 0.0219], ["O", "4e", 0.2526, 0.0844, 0.9431], ["O", "4e", 0.2885, 0.0333, 0.1617], ["O", "4e", 0.2964, 0.5097, 0.1786], ["O", "4e", 0.3212, 0.2239, 0.2948], ["O", "4e", 0.439, 0.6589, 0.9216]], "relaxed_in": "r²SCAN", "starting_structure": "a calculated one from the Materials Project"}, "ground_state": {"method": "r²SCAN", "program": "our DFT code", "energy_above_hull_meV_per_atom": 5, "magnetic_order": "none"}, "notes_on_the_results": {"notes": ["Aligned by the mean electrostatic potential, HSE06's valence-band top lies 0.76 eV below r²SCAN's, and its conduction-band bottom 0.30 eV above r²SCAN's, whose gap is 3.54 eV with the supercell's settings. Unless it is said below, a deep level stays put while those edges move, so its depth changes by that edge's shift.", "The formation energies and levels are from single points in our DFT code with r²SCAN, at the same k-point, on the structures that VASP relaxed: the perfect cell's and the defect's at charges of +1, 0, −1, −2 and −3, and also as the trapped hole distorts it. The elements' energies are our DFT code's too, as the chemical potentials are. The structures, the spins, the orbitals that decide which states count and the relaxation that follows a capture are VASP's. So are r²SCAN's own gap and band edges above, and the energy by which the perfect crystal traps a carrier, which therefore compares only roughly with the energies here.", "At the level (0/−1) the hole is localised on a pair of O that were 2.67 Å apart. Its energy is taken from the orbital that it empties, in the distorted cell with that orbital filled, since r²SCAN would spread it out, and moves with the valence-band top from r²SCAN to HSE06.", "At a charge of −3, with two unpaired electrons and 81% of the atoms' spin on one Ni, it has 6 O at 2.02 to 2.17 Å, where Nb had 6 O at 1.89 to 2.12 Å. At a charge of −2, with one unpaired electron and 72% of the atoms' spin on one Ni, it has 6 O at 1.86 to 2.15 Å, where Nb had 6 O at 1.89 to 2.12 Å. At a charge of −1, it has 6 O at 1.86 to 2.01 Å, where Nb had 6 O at 1.89 to 2.12 Å. At a charge of +1, it has 6 O at 1.85 to 1.97 Å, where Nb had 6 O at 1.89 to 2.12 Å, and lies 0.3 Å off the site, and one O atom has moved 0.9 Å off its site, and two O have formed a bond of 1.47 Å. At a charge of 0 the defect has the localised hole. It is shared by two O, which close from 2.67 to 2.40 Å and hold 51% and 29% of its orbital.", "These energies put the crystal 5 meV per atom above its competing phases of other formulas, which is within the functional's error, so it is taken as level with them, which narrows the chemical potentials' range or fixes them.", "At a charge of −2 the defect can capture a hole from the valence-band top, which frees 2.62 eV. The atoms then move, by 3.6 amu^½ Å in mass-weighted distance, and give 1.07 eV to phonons, so the emission peaks at 1.55 eV. Of that relaxation, 0.34 eV is the correction for the cell's size, mostly for the ions' polarisation beyond it. The motion and its forces are only those within the cell. By the forces that set off that motion, the phonons' mean energy is 57 meV, and so the Huang–Rhys factor is 19. That makes the band 0.58 eV wide at half its height in the cold, and 0.65 eV at 300 K. The two states' parabolas cross 0.56 eV up, which is the classical barrier to capture without light. Any error in HSE06's gap passes into these energies. Stiff modes rule the phonons' mean energy, so the Huang–Rhys factor is a lower bound. This isn't the light of a transition within Ni's own d or f shells, which wasn't calculated. The hole is taken from its band's edge, though by this method it first traps itself in this crystal, by 0.84 eV, which would lower the zero-phonon line by as much. In our tests in GaN, this method's emission peaks were 0.15 to 0.9 eV too low.", "At a charge of −3 at least one starting structure didn't settle, or rearranged the whole cell, and is left out. Where Ni has a partly filled d or f shell, its levels are less sure, since r²SCAN misplaces such a shell.", "By this method a hole also traps itself in the perfect crystal, by 0.84 eV, so no more than the rest of its depth binds it to the defect.", "O₂ is taken as no richer than at 1000 K and 1 bar, and all else is at 0 K. With the Fermi level less than 2.29 eV below the conduction-band bottom its energy is below zero, so it would form until it had pushed the Fermi level back.", "By this method, the last hole at a charge of +1 is bound hardly more deeply, if at all, than one that traps itself in the perfect crystal, which gains 0.84 eV with its self-interaction avoided. So it may belong or pass to the host, and that charge may not be stable. The charge 0 is stable by only 0.03 eV, which is within this method's error, so it may not be stable at all. Only the nearest neighbours are listed, so longer bonds may be left out. In such a compound of Nb, HSE06's gap may be too wide as well as too narrow, and the levels' depths err with it. The edges' error also passes into the formation energies of charged states, and of those with a shallow or localised carrier."]}, "run_times": {"this_property": ["Our DFT code, r²SCAN single point (56 atoms, 12 k-points): 9 s on 16 vCPUs (AMD EPYC).", "Our DFT code, HSE06 single point with band energies (56 atoms, 8 k-points, bands at 1 k-point): 3.5 min on 32 vCPUs (Intel Xeon).", "Our DFT code, r²SCAN single point with band energies (56 atoms, 24 k-points, bands at 4 k-points): 17 s on 16 vCPUs (AMD EPYC).", "Our DFT code, r²SCAN DFPT Γ-point phonons, permittivity and Born charges with their ground state (56 atoms, 12 k-points, further k-points of its own for the field's response): 4.1 min on 16 vCPUs (AMD EPYC).", "pydefect, finite-size charge corrections, 36 runs: 2 to 7 s each on 4 vCPUs, summing to 1.7 min.", "Our DFT code, r²SCAN single point, 7 runs (112 atoms, 1 k-point): from 19 s to 4.7 min (spin-polarised, charged cell) on 4 vCPUs (Intel Xeon), summing to 20 min.", "Our DFT code, r²SCAN single point with band energies (56 atoms, 24 k-points, bands at 12 k-points): 3.4 min on 4 vCPUs (Intel Xeon).", "Its runs, timed or not, include those on the perfect crystal, and any on an element, but not those behind its hull of competing phases."]}}